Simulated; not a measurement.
{"formula": "MnAl3", "space_group": "P4_2/mnm", "property": "magnetocrystalline anisotropy and orbital moments", "method": {"name": "r²SCAN with spin–orbit coupling, in the projected form, by second variation, summed by tetrahedra, without the spins' canting", "program": "dft", "known_error": "On 20 ferromagnetic metals in our tests, given their measured structures and orders, it had the measured easy direction for 16 and the anisotropy constant within a factor of two for 10, but another order can reverse its sign. r²SCAN has no unique form for spins that can tilt. On 60 random magnets with small cells, in the DFT code but with smearing, older PAW data and coarser k-meshes, the spin–orbit part in its multicollinear form, which we trust less, differed from the projected form's by a median of 21%, and had the other sign for 6."}, "notes": ["The anisotropy is for 0 K, and includes the dipolar energy. We haven't tested the orbital moments against measurements.", "An element's sites are numbered as they come in the structure.", "The remaining notes are on the crystal's structure and ground state.", "r²SCAN can give a metal moments that are too large, or that the real one lacks, and can choose the wrong order."], "caution": "The crystal's structure or ground state is in some doubt; see the notes after the results.", "structure": {"cell": {"a": 6.334, "c": 6.48}, "sites": [["Mn", "4f", 0.1405, 0.1405, 0], ["Al", "4c", 0, 0.5, 0], ["Al", "8j", 0.3372, 0.3372, 0.2575]], "relaxed_in": "r²SCAN", "starting_structure": "a calculated one from the Alexandria database"}, "values": {"anisotropy_constant_MJ_per_m3": 0.24, "anisotropy_energy_meV_per_magnetic_atom": 0.099, "easy_axis": "c", "direction_is_clear_of_the_k_point_error": true, "orbital_moments_μB": {"spins along c": {"Mn": 0.019}, "spins along a": {"Mn": 0.017}}}, "ground_state": {"method": "r²SCAN", "program": "dft", "energy_above_hull_meV_per_atom": 90, "magnetic_order": "antiferromagnetic"}, "notes_on_the_results": {"notes": ["In the calculated order, spins are parallel out to 2.52 Å, and opposed in all of the Mn–Mn pairs at 4.74 Å and in none at 4.89 Å. The real crystal's pattern can be another.", "Spin–orbit coupling is added to the collinear state by second variation. In r²SCAN the spin moments within atomic spheres are Mn ±1.96, Al1 ±0.06 μB.", "The easy axis is c. Spins at right angles to it, along a, cost 0.099 meV per magnetic atom more, so K = 0.244 MJ/m³, to within about 0.002 from the k-points and how they are summed.", "In meV per magnetic atom, the energy along a less that along c is made of +0.112 from spin–orbit coupling in second variation with smearing, −0.002 from removing the smearing and −0.012 from the dipolar fields between the atoms (without a sample's shape). Half the change in each element's spin–orbit energy is Mn +0.112, Al −0.001. That splits what two elements cause together equally between them, and would add up to the first part if second order were exact.", "Orbital moments are means over a site's atoms, projected on orthogonalised (Löwdin) atomic orbitals, in second variation, and positive where parallel to the atom's spin.", "The dipolar part is summed over the spin density of the run without spin–orbit coupling. It leaves out each atom's field on itself, taking an atom to be all the points that lie nearest to it. With touching spheres as the atoms, it would be −0.011 meV per magnetic atom, in place of −0.012.", "In its projected form, r²SCAN sees the spin density only along the direction that is being tested, so a tilt of the spins away from that direction has no exchange field. Symmetry lets the spins cant when they lie along some of these directions. The projected form leaves out the energy of that canting, which can exceed the whole anisotropy, and reverse its sign.", "The finest k-mesh has 1,728 points. The directions' energies are summed on it by tetrahedra, which have no smearing but converge more slowly with the k-mesh. The density, the spin and orbital moments and the elements' shares have a Gaussian smearing of 0.1 eV. The PAW data and the cutoff, of 528 eV, are the defaults of the DFT code.", "The remaining notes are on the crystal's structure and ground state.", "Another structure of this formula, one built by analogy with a form of CrAl₃, in space group I4/mmm, lies 85 meV per atom below the crystal."]}, "run_times": {"this_property": ["r²SCAN single point (16 atoms, 216 k-points, spin-polarised): 34 s on 4 vCPUs (Intel Xeon).", "NumPy and SciPy, dipolar sum over the spin density: 10 s on 4 vCPUs (Intel Xeon).", "r²SCAN single point with force-theorem magnetic anisotropy, continued from the converged state (16 atoms, 216 k-points, 1,728-point k-mesh for the non-self-consistent bands, spin-polarised): 5.7 min on 4 vCPUs (Intel Xeon).", "Together these used 26 vCPU-minutes."]}}